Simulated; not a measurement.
{"formula": "Ti4Sb3", "space_group": "I-43d", "property": "electric field gradients and quadrupole couplings", "method": {"name": "r²SCAN", "program": "dft", "known_error": "In our tests on 74 crystals, 83 quadrupole couplings of various elements lay typically 10% from the measured ones, and within 25% four times in five, though small ones can be far off."}, "notes": ["The gradients are for atoms at rest. Vzz is the tensor's principal value of largest size. A coupling is the size of eQVzz/h, for the isotope's tabulated quadrupole moment Q (Stone, IAEA, INDC(NDS)-0833, 2021).", "Spin–orbit coupling is left out, which can move the gradients at and beside Sb. In our tests it moved some heavy elements' by next to nothing, and Bi's in Bi₂Se₃ by over half."], "caution": "Some of these results are doubtful; see the notes after them.", "structure": {"cell": {"a": 8.19}, "sites": [["Ti", "16c", 0.082, 0.082, 0.082], ["Sb", "12a", 0.375, 0, 0.25]], "relaxed_in": "r²SCAN", "starting_structure": "a calculated one, made by putting other elements into a structure from the Materials Project or the Crystallography Open Database and relaxing it with the learned potential PET-OMat"}, "values": {"sites": {"Ti": {"Vzz_1e21_V_per_m2": 2.17, "asymmetry": 0.0, "isotope": "49Ti", "quadrupole_coupling_size_MHz": 12.9, "highest_NQR_line_MHz": 2.77}, "Sb": {"Vzz_1e21_V_per_m2": 1.95, "asymmetry": 0.0, "Vzz_axis": "along ⟨100⟩", "isotope": "121Sb", "quadrupole_coupling_size_MHz": 25.6, "highest_NQR_line_MHz": 7.68}}}, "ground_state": {"method": "r²SCAN", "program": "dft", "energy_above_hull_meV_per_atom": 30, "magnetic_order": "none"}, "notes_on_the_results": {"notes": ["Among the atoms of Sb, Vzz lies along 3 different directions.", "By Löwdin's projections, Sb's p orbital along the axis of Vzz holds 1.27 electrons, and the two across it 1.30 each on average. These counts move charge from anions to cations, so they compare only between sites with like neighbours, and to about 0.03 electron. In our tests an imbalance of under 0.2 electron followed the gradient poorly.", "At Ti, a coarser mesh of k-points may change the gradient by up to a quarter, or by 0.04 × 10²¹ V/m² where it is small."]}, "run_times": {"this_property": ["r²SCAN single point with electric field gradients, 2 runs (14 atoms): 19 s (7×7×7 k-mesh) and 33 s (9×9×9 k-mesh) on 4 vCPUs (AMD EPYC).", "r²SCAN single point (14 atoms, 7×7×7 k-mesh): 31 s on 4 vCPUs (AMD EPYC).", "Together these used 5.5 vCPU-minutes."]}}